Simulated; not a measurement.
{"formula": "Ba4SbAsO", "space_group": "Cmcm", "property": "electric field gradients and quadrupole couplings", "method": {"name": "r²SCAN+rVV10", "program": "dft", "known_error": "In our tests on 74 crystals, 83 quadrupole couplings of various elements lay typically 10% from the measured ones, and within 25% four times in five, though small ones can be far off."}, "notes": ["The gradients are for atoms at rest. Vzz is the tensor's principal value of largest size. A coupling is the size of eQVzz/h, for the isotope's tabulated quadrupole moment Q (Stone, IAEA, INDC(NDS)-0833, 2021). A site's number counts its element's sites in the structure's order.", "Spin–orbit coupling is left out, which can move the gradients at and beside Sb. In our tests it moved some heavy elements' by next to nothing, and Bi's in Bi₂Se₃ by over half.", "The remaining notes are on the crystal's structure and ground state.", "Without spin–orbit coupling, a narrow gap in r²SCAN+rVV10 of a compound of Sb, Te, Hg or Tl can be too wide as well as too narrow.", "With spin–orbit coupling a gap in r²SCAN+rVV10 is usually too narrow, so it needn't be nearer the real one than the gap without."], "structure": {"cell": {"a": 7.315, "b": 17.882, "c": 7.348}, "sites": [["Ba", "4c", 0, 0.0669, 0.25], ["Ba", "4c", 0, 0.4161, 0.25], ["Ba", "8d", 0.25, 0.25, 0], ["Sb", "4c", 0, 0.6104, 0.25], ["As", "4c", 0, 0.8834, 0.25], ["O", "4c", 0, 0.2621, 0.25]], "relaxed_in": "r²SCAN+rVV10", "starting_structure": "a calculated one from the Alexandria database"}, "values": {"sites": {"Ba1": {"Vzz_1e21_V_per_m2": -3.18, "asymmetry": 0.36, "isotope": "137Ba", "quadrupole_coupling_size_MHz": 18.1, "highest_NQR_line_MHz": 9.27}, "Ba2": {"Vzz_1e21_V_per_m2": -9.34, "asymmetry": 0.39, "isotope": "137Ba", "quadrupole_coupling_size_MHz": 53.3, "highest_NQR_line_MHz": 27.3}, "Ba3": {"Vzz_1e21_V_per_m2": -19.4, "asymmetry": 0.23, "isotope": "137Ba", "quadrupole_coupling_size_MHz": 111, "highest_NQR_line_MHz": 55.8}, "Sb": {"Vzz_1e21_V_per_m2": -6.08, "asymmetry": 0.66, "isotope": "121Sb", "quadrupole_coupling_size_MHz": 79.8, "highest_NQR_line_MHz": 22.3}, "As": {"Vzz_1e21_V_per_m2": -4.97, "asymmetry": 0.7, "Vzz_axis": "along b (towards a neighbouring Ba)", "isotope": "75As", "quadrupole_coupling_size_MHz": 37.4, "highest_NQR_line_MHz": 20.2}, "O": {"Vzz_1e21_V_per_m2": 4.45, "asymmetry": 0.01, "isotope": "17O", "quadrupole_coupling_size_MHz": 2.75, "highest_NQR_line_MHz": 0.826}}}, "ground_state": {"method": "r²SCAN+rVV10", "program": "dft", "energy_above_hull_meV_per_atom": 14, "magnetic_order": "none"}, "notes_on_the_results": {"notes": ["By Löwdin's projections, As's p orbital along the axis of Vzz holds 1.37 electrons, and the two across it 1.34 each on average. These counts move charge from anions to cations, so they compare only between sites with like neighbours, and to about 0.03 electron. In our tests an imbalance of under 0.2 electron followed the gradient poorly.", "The remaining notes are on the crystal's structure and ground state.", "The crystal lies 14 meV per atom above another structure of this formula, one from OQMD in space group I4mm."]}, "run_times": {"this_property": ["r²SCAN+rVV10 single point with electric field gradients (14 atoms, 90 k-points): 29 s on 4 vCPUs (AMD EPYC).", "r²SCAN+rVV10 single point (14 atoms, 90 k-points): 42 s on 4 vCPUs (AMD EPYC).", "Together these used 4.7 vCPU-minutes."]}}